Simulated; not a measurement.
{"formula": "La6P2Se3S", "space_group": "C2/m", "property": "vacancy", "of": {"defect": "P vacancy", "charge": 0}, "method": {"name": "r²SCAN+rVV10 supercell, relaxed in a fixed cell", "program": "dft", "known_error": "In 25 pure metals the vacancy's energy was 0.3 eV from the measured one on average and up to 1.1 eV off; no alloy or metallic compound was checked, and of magnetic compounds only two oxides, whose O vacancies were 0.3 and 0.9 eV too high."}, "notes": ["It is in a supercell of 48 atoms that repeats every 11.2 Å.", "Its cell was run without spin, so no moment was looked for.", "In the compound the chemical potential of P is at most its element's, and wherever it is lower, the vacancy costs less by as much."], "values": {"formation_energy_with_its_atom_put_in_its_element_eV": 4.63, "the_same_with_no_atom_moved_eV": 4.7, "element_as": "black P (space group Cmce; measured enthalpies usually start from red P or else from white P, which lies higher)", "change_of_net_moment_muB": null}, "structure": {"cell": {"a": 18.652, "b": 4.253, "c": 8.564, "beta": 103.93}, "sites": [["La", "4i", 0.1639, 0, 0.5936], ["La", "4i", 0.1707, 0, 0.074], ["La", "4i", 0.4959, 0, 0.2573], ["P", "4i", 0.3341, 0, 0.1683], ["Se", "2a", 0, 0, 0], ["Se", "4i", 0.3336, 0, 0.6663], ["S", "2c", 0, 0, 0.5]], "relaxed_in": "r²SCAN+rVV10", "starting_structure": "a calculated one from the Alexandria database"}, "ground_state": {"method": "r²SCAN+rVV10", "program": "dft", "energy_above_hull_meV_per_atom": 2, "magnetic_order": "none"}, "notes_on_the_results": {"notes": ["Relaxing moves the nearest atoms: 6 La by 0.06 Å outwards.", "A learned potential (PET-OMat) gave DFT its first guess, and found no other low minimum by pushing the atoms around this vacancy."]}, "run_times": {"this_property": ["The learned potential PET-OMat, relaxations of a supercell with a vacancy (47 atoms, 1 defect position): 23 s on 16 vCPUs (AMD EPYC).", "r²SCAN+rVV10 relaxation in a fixed cell, 2 runs (18 k-points): 73 s (47 atoms, 5 steps) and 83 s (48 atoms, 4 steps) on 16 vCPUs.", "r²SCAN+rVV10 single point, 3 runs: from 43 s (47 atoms, 18 k-points) to 10 min (47 atoms, 120 k-points) on 16 vCPUs, summing to 12 min.", "r²SCAN+rVV10 single point (12 atoms, 72 k-points): 48 s on 4 vCPUs (Intel Xeon).", "Together these used 4.1 vCPU-hours.", "Its runs, timed or not, include those on the perfect crystal, but not any shared ones behind its element's energy."]}}